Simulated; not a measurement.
{"fragment": "CO", "formula": "CO", "face": "Mo(111)", "about": "Part of a network of reactions for the thermal atomic layer deposition of Mo on itself. The slab was cut from the crystal at rev-vdW-DF2's lattice (a = 3.149 Å), and is 9.7 Å thick, with its lowest 50% of atoms held. In rev-vdW-DF2 its surface energy is 8% above that of the lowest face that was tried, (110). In rev-vdW-DF2's tests of this slab with Cl, CO and an adatom, a finer k-mesh than the energies' moved an energy of adsorption by up to 0.03 eV (1.5%), a wider cell (where the site was the same) by 0.010 eV (0.6%), and more held layers by 0.06 eV (3.7%), where the percentages are of those energies' mean size.", "method": "Plane-wave PAW DFT. rev-vdW-DF2 made the structures and vibrations, from starts that learned potentials proposed, and r²SCAN+rVV10, optB88-vdW and RPBE are single points on those structures. optB88-vdW is close kin to rev-vdW-DF2, so their agreement shows little, and RPBE has no dispersion, so it binds large fragments too weakly. A star marks what is adsorbed. Each fragment is alone in its cell on a clean face, where a film that grows is crowded and rough. Energies are electronic, with no zero-point energy unless they say so. The slab is Mo84, with its lowest 42 atoms held, in a cell of 1.20 nm² by 25 Å, with a dipole correction. Its k-mesh is 2×2 shifted for structures and 3×3 shifted for energies, which are extrapolated from a Gaussian smearing of 0.2 eV. Each energy had a search for lower electronic states. rev-vdW-DF2's also tested for a magnet, and the other methods have spin only where it found one. Free molecules and solids were relaxed in rev-vdW-DF2 too, in cells and meshes of their own, and each method has one cutoff for them and the slab. Atoms count as bonded within 1.22 times the sum of their covalent radii plus 0.1 Å, and hollows of different stacking aren't told apart. Wavenumbers are with the slab held still, so by the reduced mass the stretch of a bond to one of its atoms is too low, by up to about half where that atom is much the lighter.", "search": "The learned potential PET-MAD relaxed 40 starts, which were made by docking it at random sites. It then tried 16 changes to the lowest. Another learned potential relaxed 48 more starts. DFT relaxed 5 of the proposed structures.", "known_errors": ["Against 9 binding energies of H, O and small molecules on Ru, Rh and Ir, derived from measurements, the mean absolute error was 0.33 eV (29% of the mean size) in rev-vdW-DF2, 0.49 (43%) in r²SCAN+rVV10, 0.33 (29%) in optB88-vdW and 0.29 (25%) in RPBE. In rev-vdW-DF2, all of them were too strong. RPBE's error is mostly that of NH₃ and two alkanes, which it binds too weakly or not at all. In rev-vdW-DF2, 7 differences between them of over 0.2 eV (0.61 on average) were 25% off, and 100% had the right sign. So rev-vdW-DF2 missed our pass mark (0.2 eV and 25%, with differences under 50% off and 85% right in sign). Trends between faces are barely tested. No measured case had a halogen, a precursor or a large ligand, or was on Mo or a compound.", "A random 75 early fragments were searched again, about three times as hard and from another seed. In rev-vdW-DF2 that found a state over 0.1 eV lower (3% of a mean formation energy) in 6 of them, by at most 0.8 eV. The larger ones among them had had about 50 to 65 starts on PET-MAD, where later ones have 112."], "adsorption_energy_eV": {"reaction": "CO(g) → CO*", "rev-vdW-DF2": -2.03, "r²SCAN+rVV10": -2.18, "optB88-vdW": -1.92, "RPBE": -1.42, "range": "0.76 eV, 40% of their mean size (0.26 eV without RPBE)", "signs": "agree"}, "formation_energy_eV": {"reaction": "CH4(g) + H2O(g) → CO* + 3 H2(g)", "rev-vdW-DF2": 0.72, "r²SCAN+rVV10": 0.89, "optB88-vdW": 0.71, "RPBE": 1.29, "range": "0.58 eV, 64% of their mean size (0.18 eV without RPBE)", "signs": "agree"}, "desorption": {"about": "Whole, by detailed balance with an ideal gas, assuming that every collision sticks with no barrier, on 15 sites a nm². It may react sooner. The adsorbate's atoms vibrate harmonically on a rigid slab, with imaginary modes and those under 50 cm⁻¹ raised to that, which understates the entropy of what is loosely bound.", "°C": [200, 300, 400], "rev-vdW-DF2_zero_point_change_on_adsorbing_eV": 0.03, "free_energy_of_adsorption_at_10_Pa_eV": {"rev-vdW-DF2": [-0.86, -0.62, -0.38], "r²SCAN+rVV10": [-1.01, -0.77, -0.53], "optB88-vdW": [-0.75, -0.51, -0.27], "RPBE": [-0.25, -0.01, 0.23]}, "log10_rate_constant_per_s": {"rev-vdW-DF2": [-5.0, -1.3, 1.3], "r²SCAN+rVV10": [-6.6, -2.6, 0.1], "optB88-vdW": [-3.8, -0.3, 2.1], "RPBE": [1.5, 4.0, 5.8], "range": [8.1, 6.6, 5.7], "range_without_RPBE": [2.8, 2.3, 2.0]}}, "in_rev-vdW-DF2": {"bonded": "C to 4 Mo; O to 1 Mo", "bonds_to_the_slab_Å": {"C1–Mo(s)": [2.12, 2.18, 2.28, 2.44], "O2–Mo(s)": [2.09]}, "own_bonds_Å": {"C1–O2": 1.29}, "bader_charge_e": -1.14, "bader_charges_e": {"C1": -0.06, "O2": -1.09}, "work_function_eV": {"clean": 4.27, "with_it": 4.44}, "d_band_centre_of_the_bonded_atoms_when_clean_eV": -0.17, "largest_move_of_a_slab_atom_Å": 0.2, "wavenumbers_cm-1": "124 233 314 348 386 1210", "poses_and_their_eV_above_it_on_the_structures_mesh": [["C to 4 Mo; O to 1 Mo", 0.0], ["C to 4 Mo; O to 1 Mo", 0.02]], "structure_Å": "C1 0.00 0.00 0.69; O2 0.15 -0.86 1.65; Mo(s) 1.07 -0.30 -1.47; Mo(s) -1.61 0.21 -0.75; Mo(s) -0.49 -2.15 0.13; Mo(s) 0.23 2.01 0.05"}, "run_times": ["a search for a fragment's poses with the learned potential PET-MAD (86 atoms): 138 s on 16 vCPUs (Intel Xeon).", "relaxations with a learned potential, and not DFT (86 atoms): 5 s on one shared H100.", "rev-vdW-DF2 relaxation of a slab, 6 runs (84 to 86 atoms): 71 to 551 s each on 16 vCPUs (AMD EPYC, Intel Xeon).", "rev-vdW-DF2 single point on a slab, with a search for lower electronic states, 3 runs (84 to 86 atoms): 55 to 929 s each on 16 vCPUs (AMD EPYC, Intel Xeon).", "r²SCAN+rVV10 single point on a slab, with a search for lower electronic states, 2 runs (84 to 86 atoms): 183 to 473 s each on 16 vCPUs (AMD EPYC, Intel Xeon).", "optB88-vdW single point on a slab, with a search for lower electronic states, 2 runs (84 to 86 atoms): 76 to 81 s each on 16 vCPUs (AMD EPYC, Intel Xeon).", "RPBE single point on a slab, with a search for lower electronic states, 2 runs (84 to 86 atoms): 168 to 263 s each on 16 vCPUs (Intel Xeon).", "rev-vdW-DF2 force constants of an adsorbate by finite differences in the DFT code (86 atoms): 223 s on 16 vCPUs (AMD EPYC)."]}